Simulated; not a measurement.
{"formula": "InVSe3", "space_group": "P2_1/m", "property": "magnetocrystalline anisotropy and orbital moments", "method": {"name": "r²SCAN with spin–orbit coupling, in the projected form, by second variation", "program": "dft", "known_error": "Our tests hardly cover such a crystal, and so don't give its error. r²SCAN has no unique form for spins that can tilt. On 60 random magnets with small cells, in the DFT code but with older PAW data and coarser k-meshes, the spin–orbit part in its multicollinear form, which we trust less, differed from the projected form's by a median of 21%, and had the other sign for 6. In the projected form, second variation came within 10% of self-consistent runs for 56 of the 58 of those that had both."}, "notes": ["The anisotropy is for 0 K, and includes the dipolar energy. We haven't tested the orbital moments against measurements.", "An element's sites are numbered as they come in the structure.", "The remaining notes are on the crystal's structure and ground state.", "r²SCAN can choose the wrong magnetic order, or give one to a crystal that really has none."], "caution": "Some of these results are doubtful; see the notes after them.", "values": {"anisotropy_constant_MJ_per_m3": 0.016, "anisotropy_energy_meV_per_magnetic_atom": 0.012, "easy_axis": "b", "hard_axis": "[1 0 −0.20]", "direction_is_clear_of_the_known_error": false, "orbital_moments_μB": {"spins along b": {"V": -0.028, "Se3": 0.01}, "spins along [0.43 0 1]": {"V": -0.019, "Se3": 0.006}}}, "structure": {"cell": {"a": 6.89, "b": 3.898, "c": 9.008, "beta": 94.38}, "sites": [["In", "2e", 0.1764, 0.25, 0.3993], ["V", "2e", 0.4213, 0.25, 0.8682], ["Se", "2e", 0.0687, 0.25, 0.6803], ["Se", "2e", 0.5203, 0.25, 0.3194], ["Se", "2e", 0.7379, 0.25, 0.9958]], "relaxed_in": "r²SCAN", "starting_structure": "a calculated one from the Alexandria database"}, "ground_state": {"method": "r²SCAN", "program": "dft", "energy_above_hull_meV_per_atom": 54, "magnetic_order": "antiferromagnetic"}, "notes_on_the_results": {"notes": ["In the calculated order, spins are parallel out to 6.37 Å, and opposed in all of the V–V pairs at 6.73 Å and in all at 6.89 Å. The real crystal's pattern can be another.", "These values may be far off, even in sign, since it is an insulator whose V has 1 of one spin's d orbitals, and none of the other's, over 80% full.", "Spin–orbit coupling is added to the collinear state by second variation. In r²SCAN the spin moments within atomic spheres are V ±1.85, Se2 ±0.05, Se3 ±0.13 μB. Without spin–orbit coupling, and on a rough k-mesh, the gap is about 0.4 eV.", "The easiest direction comes out as b. Spins along [0.43 0 1] cost 0.0123 meV per magnetic atom more, and along [1 0 −0.20], the hardest, 0.2835. The barrier between the first two is K = 0.0163 MJ/m³, to within about 0.0058 from the k-points and their smearing. K is less than semilocal functionals usually miss by in an insulator, so which direction is easier isn't settled.", "In meV per magnetic atom, the energy along [0.43 0 1] less that along b is made of +0.0039 from spin–orbit coupling in second variation and +0.0083 from the dipolar fields between the atoms (without a sample's shape). Half the change in each element's spin–orbit energy is In +0.0018, V +0.0064, Se −0.0056. That splits what two elements cause together equally between them, and would add up to the first part if second order were exact.", "Orbital moments are means over a site's atoms, projected on orthogonalised (Löwdin) atomic orbitals, in second variation, and positive where parallel to the atom's spin.", "The dipolar part is summed over the spin density of the run without spin–orbit coupling. It leaves out each atom's field on itself, taking an atom to be all the points that lie nearest to it. With touching spheres as the atoms, it would be +0.0080 meV per magnetic atom, in place of +0.0083.", "In its projected form, r²SCAN sees the spin density only along the direction that is being tested, so a tilt of the spins away from that direction has no exchange field.", "The finest k-mesh has 288 points, with a smearing of 0.05 eV. The directions are compared by their free energies at that smearing. The PAW data and the cutoff, of 495 eV, are the defaults of the DFT code.", "The remaining notes are on the crystal's structure and ground state.", "Without a U, the gap in r²SCAN of a compound with moments on an open d shell can be several times too narrow."]}, "run_times": {"this_property": ["r²SCAN single point (20 atoms, 36 k-points, spin-polarised): 36 s on 8 vCPUs (Intel Xeon).", "NumPy and SciPy, dipolar sum over the spin density: 16 s on 8 vCPUs (Intel Xeon).", "r²SCAN single point with force-theorem magnetic anisotropy, continued from the converged state (20 atoms, 36 k-points, 288-point k-mesh for the non-self-consistent bands, spin-polarised): 5.1 min on 8 vCPUs (Intel Xeon).", "Together these used 48 vCPU-minutes."]}}